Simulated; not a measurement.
{"formula": "CsAgCo2Br6", "space_group": "C2/c", "property": "magnetic ordering temperature, exchange couplings and magnons", "method": {"name": "r²SCAN+U+rVV10 (U = 2.3 eV on Co) fit to collinear orders' energies, with a classical Monte Carlo", "program": "The DFT code and UppASD 6.0.2", "known_error": "On oxides and fluorides with a U it was mostly too low, and came within a quarter of the measured ordering temperature for 7 of 9 in our first test but only 1 of 11 in a second, where it gave 0.1 to 2 times the measured one, and it was far too high for a ferromagnetic iodide."}, "notes": ["These values belong to the calculated collinear order, which may well not be the real one, and another order would have others.", "The couplings are from the energies of collinear orders, with the relaxed crystal held. 22 runs were made, in cells of up to 40 atoms. The k-meshes have 9 to 18 points.", "The model leaves out anisotropy, which can hold a collinear order against a small gain.", "The Curie–Weiss temperature is much rougher than an ordering temperature, and can have the wrong sign where couplings compete.", "A coupling's neighbours are the number of such pairs that an atom of its first site has, on average.", "With the same couplings, quantum spins S would have mean-field and Curie–Weiss temperatures (S + 1)/S times as large as these classical ones.", "With a U the couplings and magnons may still be too strong. Classical spins order too low, which can hide that in the temperature.", "The remaining notes are on the crystal's structure and ground state.", "In our tests on five chlorides and bromides, the gap in r²SCAN with a U was up to 1.5 eV too narrow.", "r²SCAN+U+rVV10 can choose the wrong magnetic order, or give one to a crystal that really has none."], "caution": "Some of these results are doubtful; see the notes after them.", "values": {"neel_temperature_K": 16, "mean_field_temperature_K": 60, "curie_weiss_temperature_K": -66, "model_keeps_the_order": false, "magnon_bandwidth_meV": null, "mean_spins_with_what_they_induce_μB": {"Co": 3.0}, "chief_couplings": [{"pair": "Co–Co", "distance_Å": 4.36, "neighbours": 2, "spins": "opposed", "J_meV": -7.44}, {"pair": "Co–Co", "distance_Å": 5.17, "neighbours": 1, "spins": "opposed", "J_meV": -0.04}, {"pair": "Co–Co", "distance_Å": 5.86, "neighbours": 1, "spins": "parallel", "J_meV": -0.24}, {"pair": "Co–Co", "distance_Å": 6.45, "neighbours": 2, "spins": "parallel", "J_meV": 0.05}, {"pair": "Co–Co", "distance_Å": 7.43, "neighbours": 2, "spins": "parallel", "J_meV": -0.19}, {"pair": "Co–Co", "distance_Å": 7.96, "neighbours": 2, "spins": "opposed", "J_meV": -0.17}, {"pair": "Co–Co", "distance_Å": 7.99, "neighbours": 1, "spins": "opposed", "J_meV": -0.98}, {"pair": "Co–Co", "distance_Å": 7.99, "neighbours": 1, "spins": "opposed", "J_meV": -0.08}, {"pair": "Co–Co", "distance_Å": 8.07, "neighbours": 1, "spins": "parallel", "J_meV": -0.21}, {"pair": "Co–Co", "distance_Å": 8.29, "neighbours": 1, "spins": "parallel", "J_meV": -0.07}]}, "structure": {"cell": {"a": 13.909, "b": 12.692, "c": 7.428, "beta": 107.18}, "sites": [["Cs", "4e", 0, 0.199, 0.25], ["Ag", "4e", 0, 0.6106, 0.25], ["Co", "8f", 0.2141, 0.0901, 0.7741], ["Br", "8f", 0.1084, 0.4309, 0.1315], ["Br", "8f", 0.1336, 0.0287, 0.008], ["Br", "8f", 0.1636, 0.2691, 0.7019]], "relaxed_in": "r²SCAN+U+rVV10 (U = 2.3 eV on Co)", "starting_structure": "a calculated one from the Alexandria database"}, "ground_state": {"method": "r²SCAN+U+rVV10", "program": "dft", "energy_above_hull_meV_per_atom": 55, "magnetic_order": "antiferromagnetic"}, "notes_on_the_results": {"notes": ["They are fitted to E = −Σ J e·e over pairs of unit vectors, so a positive J favours parallel spins. There are 12 couplings, out to 8.3 Å, which take in those of longer bonds. Of the couplings, 2 are too small to tell from none, and taken as none. The fit misses the energies by 0.02 meV per spin, where those energies span 16 meV per spin.", "All of one atom's couplings add up to: Co +15.5 meV. In such a sum each counts as positive where it favours this order. In the model, parallel spins lie 16 meV per spin above this order, with the structure held.", "Cooled in UppASD, the model ends in a spiral or canted state, 0.06 meV per spin below this order. That gain is 0.7% of the cooled state's energy. In that state the Co–Co pairs at 5.86 Å that are parallel in this order have a mean cosine of −0.46, and the Co–Co pairs at 7.99 Å that are opposed in this order have a mean cosine of −0.26.", "In a classical Monte Carlo (UppASD) the cooled state orders at 16 K, against 60 K in mean field. That state isn't the collinear order that was calculated, but is nearly level with it and has no net moment either, so its temperatures are taken for the crystal's."]}, "run_times": {"this_property": ["r²SCAN+U+rVV10 single point, 22 runs (spin-polarised): from 12 s (20 atoms, 18 k-points) to 68 s (40 atoms, 9 k-points) on 16 vCPUs (Intel Xeon), summing to 14 min.", "UppASD, classical Heisenberg Monte Carlo temperature scan with the model's ground state (4 spins and 28 couplings per cell, supercells of some thousands of spins): 22 s on 16 vCPUs (AMD EPYC).", "Together these used 3.9 vCPU-hours."]}}